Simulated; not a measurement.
{"formula": "Sr2PtAs3", "space_group": "Fmmm", "property": "electric field gradients and quadrupole couplings", "method": {"name": "r²SCAN+rVV10", "program": "dft", "known_error": "In our tests on 74 crystals, 83 quadrupole couplings of various elements lay typically 10% from the measured ones, and within 25% four times in five, though small ones can be far off."}, "notes": ["The gradients are for atoms at rest. Vzz is the tensor's principal value of largest size. A coupling is the size of eQVzz/h, for the isotope's tabulated quadrupole moment Q (Stone, IAEA, INDC(NDS)-0833, 2021). A site's number counts its element's sites in the structure's order.", "Spin–orbit coupling is left out, which can move the gradients at and beside Pt. In our tests it moved some heavy elements' by next to nothing, and Bi's in Bi₂Se₃ by over half."], "caution": "Some of these results are doubtful; see the notes after them.", "structure": {"cell": {"a": 8.805, "b": 9.35, "c": 14.282}, "sites": [["Sr", "8f", 0.25, 0.25, 0.25], ["Sr", "8g", 0.2443, 0, 0], ["Pt", "8i", 0, 0, 0.3228], ["As", "8i", 0, 0, 0.1547], ["As", "16m", 0, 0.2214, 0.4149]], "relaxed_in": "r²SCAN+rVV10", "starting_structure": "a calculated one from the Alexandria database"}, "values": {"sites": {"Sr1": {"Vzz_1e21_V_per_m2": -1.23, "asymmetry": 0.59, "isotope": "87Sr", "quadrupole_coupling_size_MHz": 9.05, "highest_NQR_line_MHz": 1.46}, "Sr2": {"Vzz_1e21_V_per_m2": 5.42, "asymmetry": 0.24, "isotope": "87Sr", "quadrupole_coupling_size_MHz": 39.9, "highest_NQR_line_MHz": 6.63}, "Pt": {"Vzz_1e21_V_per_m2": null}, "As1": {"Vzz_1e21_V_per_m2": 34.5, "asymmetry": 0.13, "Vzz_axis": "along b", "isotope": "75As", "quadrupole_coupling_size_MHz": 260, "highest_NQR_line_MHz": 130}, "As2": {"Vzz_1e21_V_per_m2": 15.1, "asymmetry": 0.95, "Vzz_axis": "along c (towards a neighbouring As)", "isotope": "75As", "quadrupole_coupling_size_MHz": 113, "highest_NQR_line_MHz": 64.5}}}, "ground_state": {"method": "r²SCAN+rVV10", "program": "dft", "energy_above_hull_meV_per_atom": 101, "magnetic_order": "none"}, "notes_on_the_results": {"notes": ["In 10²¹ V/m², Vzz comes out as −24.9 (asymmetry 0.84) at Pt. That isn't given as a value, since it's what is left of large parts that cancel, on which our codes have disagreed.", "By Löwdin's projections, As1's p orbital along the axis of Vzz holds 0.87 electrons, and the two across it 1.36 each on average; As2's p orbital along the axis of Vzz holds 1.00 electrons, and the two across it 1.29 each on average. These counts move charge from anions to cations, so they compare only between sites with like neighbours, and to about 0.03 electron. In our tests such counts followed large changes of a gradient, but not always those of about 10%.", "At Sr1 and Sr2, a coarser mesh of k-points may change the gradient by up to a quarter, or by 0.04 × 10²¹ V/m² where it is small.", "Where the asymmetry is near 1, Vzz's sign and axis say little."]}, "run_times": {"this_property": ["r²SCAN+rVV10 single point with electric field gradients, 2 runs (12 atoms): 14 s (720 k-points) and 28 s (360 k-points) on 16 vCPUs.", "r²SCAN+rVV10 single point (12 atoms, 360 k-points): 34 s on 16 vCPUs (Intel Xeon).", "Together these used 20 vCPU-minutes."]}}